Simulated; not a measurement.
{"property": "core-level binding energies and their shifts (XPS)", "surface": "α-cristobalite SiO₂(101) with 2.4 OSiMe₃ and 2.4 OH per nm²", "species": "XeF2 (xenon difluoride), after a reaction on the surface. It is split into Xe (with no bond to the surface), F (bonded to the surface's Si) and CH3F (with CH3 from the slab, with no bond to the surface). Within the adsorbate 2 Xe–F bonds opened. Within the slab 1 Si–C bond opened.", "structure_from": "r²SCAN+rVV10 in our DFT code relaxed it, after a search with a learned potential. That search was for the whole adsorbate and met this product on the way, so other products may lie lower, and the barrier to it wasn't calculated. In that functional it lies at -5.41 eV from the clean slab and the free adsorbate.", "series": ["Core levels of the products of the adsorption of fluorinating gases on α-cristobalite SiO₂(101) with 2.4 OSiMe₃ and 2.4 OH per nm², changing the gas", "Core levels of the products of the adsorption of XeF2 on the metals, nitrides and oxides that meet in selective deposition, changing the surface", "Core levels of the products of the adsorption of XeF2 on α-cristobalite SiO₂(101), changing how the surface is ended"], "slab": "The slab was cut from the bulk crystal, with two sheets of tetrahedra. Its lowest layers are held at the bulk's places, and their cut bonds are capped with H. Its top was annealed with the learned potential PET-MAD-S 1.6, and r²SCAN+rVV10 then chose among several forms. SiMe₃ took the place of H in half of the silanols. Here its cell has 64 O, 36 Si, 48 H, 12 C, Xe and 2 F in all, on 1.63 nm², which makes 0.61 of the added species per nm². The groups are crowded, and this is one of several ways to place them.", "definition": "A binding energy is the energy that takes one electron out of that atom's core shell, with the other electrons relaxed and the nuclei held, as in the main line of an X-ray photoelectron spectrum (XPS). It counts from the clean face's vacuum level, with the substrate's own lines held where they are on the clean face, as spectra are aligned in practice. A measured spectrum counts from the sample's Fermi level, and so lies several eV lower, so it's the distances between the lines here, the substrate's included, that compare with one. A shift is this line less the other, so that a positive one is a higher binding energy. Its initial-state part is the change in the depth of the shell's Kohn–Sham level without a hole, and its final-state part is the rest, which is negative where the hole is better screened. Satellites, multiplets and vibrations are left out.", "method": "Plane-wave PAW DFT in VASP 6.6.1, in r²SCAN, HSE06 and PBEsol, all on that one structure, with a cutoff of 450 eV, real-space projectors, Gaussian smearing of 0.05 eV, the Γ point, and the Coulomb kernel cut off across the vacuum. The PAW files are O, Si_GW, H, C, Xe_GW and F. Each energy is the difference of two self-consistent total energies, with and without the hole (ΔSCF). The hole is spherical and has no spin, and the rest of the core is frozen. The runs have no spin. The electron leaves the slab. Our own classical correction turns the thin slab, with a hole in every cell, into a thick solid with one hole. It treats the hole as a charge in a layered dielectric (after Komsa and Pasquarello, Phys. Rev. Lett. 110, 095505, 2013), whose permittivity is the slab's own answer to a field in r²SCAN. With a hole the bands' fillings are held, with few or no empty bands, so VASP's warnings of too few bands and of their order are expected. The energy is minimised until a step gains under 3 meV, or for at most 16 steps (twice, if those still gain over 30), in PBEsol from the ground state's orbitals, and then in each other functional from the last one's. That aims at the state which grows out of the ground state, though where the hole pulls an empty level down, electrons can drift into it. Charges are Bader's, from critic2, and count the hole's own. They're only a rough guide to a shift, since a hole makes its atom's basin swell, and the border between two atoms of one element moves easily. So a species' gain of Bader electrons overstates what the hole draws from the slab, most of all where its atom is bonded to the surface. A bond here is a distance within about 0.4 Å of the sum of two covalent radii.", "scale": "The calculation gives only differences, so each functional is made to match one measured line of each element, which no shift depends on: F 1s at 694.31 eV in HF gas (as given by Beach, 1985); Xe 3d5/2 at 676.7 eV in Xe gas (as given by Schippers et al., 2014); Si 2p3/2 at 107.1 eV in SiH4 gas (our estimate from the 107.3 eV that Ozaki et al., 2016 give for Si 2p, which we take for the doublet's centre); C 1s at 290.84 eV in CH4 gas (as given by Wang and Chong, 2025); O 1s at 539.9 eV in H2O gas (as given by Ozaki et al., 2016).", "known_errors": "Our lab check was on OH, water and small molecules on oxides, half of them on TiO₂. r²SCAN missed 14 measured shifts between two lines of one element in one sample by 0.30 eV on average, or 11% of their mean size (HSE06 by 0.31 eV and PBEsol by 0.29 eV), and by 1.1 at most, and had the right sign in 14 of the 14 of 0.2 eV or more. It missed 4 distances between lines of unlike elements by 0.34 eV on average, or 0.16% (HSE06 by 0.26 eV and PBEsol by 0.53 eV), and by 0.5 at most. That met our own marks. It had no case like this one, with such a species on this sort of substrate, so these values' errors may be larger. On the molecules by which we chose the PAW files, r²SCAN's shifts differed on average from those of all-electron PySCF, whose whole core relaxes, by 0.03 eV for F (3%; 8 molecules; 0.01 eV in the final-state part alone), 0.04 eV for Xe (1%; 2 molecules; 0.05 eV in the final-state part alone), 0.18 eV for Si (7%; 6 molecules; 0.11 eV in the final-state part alone), 0.05 eV for C (1%; 10 molecules; 0.03 eV in the final-state part alone) and 0.03 eV for O (2%; 8 molecules; 0.05 eV in the final-state part alone). In tests on a few insulators and semiconductors, a line moved by 0.03 eV on average and 0.16 at most with the holes twice as far apart, at the same coverage (21 holes, in PBEsol); by 0.03 eV on average and 0.10 at most with a thicker slab (9 holes, in PBEsol); by 0.01 eV on average and 0.08 at most with a finer k-mesh (15 holes, in PBEsol); by 0.03 eV on average and 0.13 at most with a cutoff of 600 eV and exact projectors (9 holes, in r²SCAN). Between our thin slabs of one compound, the distance of the substrate's own lines from each other varies by up to about 0.4 eV (0.7 in SrTiO₃). No shift of a surface species from a free molecule was checked against measurements, and such a one also has the error of the face's vacuum level. The lines are for this coverage, and include the field of the species in the other cells. In three PBEsol tests outside metals, a quarter of the coverage moved a line by 0.14 to 0.37 eV, or 14 to 27% of the species' change to the vacuum level. A line also depends on its structure: bonds 0.02 Å shorter moved one molecule's Hf 4f by 0.22 eV.", "substrate": {"about": "Its own lines are of a hole on one atom near the clean slab's middle, which is only 7 Å under its outermost atoms, moved by their initial-state shifts to the mean of that element's atoms there.", "binding_energy_eV": {"Si 2p3/2": {"r²SCAN": 107.84, "HSE06": 107.87, "PBEsol": 107.58}, "O 1s": {"r²SCAN": 537.27, "HSE06": 537.23, "PBEsol": 537.22}}, "electronic_permittivity_in_the_slab's_middle_in_r²SCAN": 2.2, "change_of_the_vacuum_level_from_the_clean_face's_in_r²SCAN_eV": 0.03}, "lines": [{"line": "F 1s", "atom": "F1", "which_is": "F, bonded to Si of the surface", "atoms_like_it_with_itself": 1, "bond_lengths_ang": {"surface Si": [1.6]}, "height_over_the_clean_face's_outermost_heavy_atom_ang": -0.2, "binding_energy_eV": {"r²SCAN": 691.24, "HSE06": 691.16, "PBEsol": 691.16}, "shifts": [{"from": "free XeF2's F bonded to Xe", "eV": {"r²SCAN": -0.11, "HSE06": -0.06, "PBEsol": -0.3}, "initial-state_part_in_r²SCAN_eV": -0.37, "final-state_part_in_r²SCAN_eV": 0.26}], "in_r²SCAN": {"bader_charge_without_and_with_the_hole_e": [-0.86, -0.03], "species'_gain_of_bader_electrons_with_the_hole": 0.15, "correction_for_the_hole's_images_already_included_eV": 2.21}}, {"line": "Xe 3d5/2", "atom": "Xe2", "which_is": "Xe (which has no bond to the surface)", "atoms_like_it_with_itself": 1, "height_over_the_clean_face's_outermost_heavy_atom_ang": -1.1, "binding_energy_eV": {"r²SCAN": 675.2, "HSE06": 675.18, "PBEsol": 675.14}, "shifts": [{"from": "free XeF2's Xe bonded to 2 F", "eV": {"r²SCAN": -4.41, "HSE06": -4.65, "PBEsol": -4.33}, "initial-state_part_in_r²SCAN_eV": -3.47, "final-state_part_in_r²SCAN_eV": -0.94}], "in_r²SCAN": {"bader_charge_without_and_with_the_hole_e": [0.03, 0.94], "species'_gain_of_bader_electrons_with_the_hole": 0.08, "correction_for_the_hole's_images_already_included_eV": 2.19}}, {"line": "F 1s", "atom": "F3", "which_is": "F, bonded to C of the surface", "atoms_like_it_with_itself": 1, "bond_lengths_ang": {"surface C": [1.41]}, "hydrogen_bonds": ["accepted from O, 1.81 Å from the H"], "height_over_the_clean_face's_outermost_heavy_atom_ang": -1.9, "binding_energy_eV": {"r²SCAN": 691.63, "HSE06": 691.57, "PBEsol": 691.68}, "shifts": [{"from": "free XeF2's F bonded to Xe", "eV": {"r²SCAN": 0.29, "HSE06": 0.35, "PBEsol": 0.21}, "initial-state_part_in_r²SCAN_eV": 0.08, "final-state_part_in_r²SCAN_eV": 0.21}], "in_r²SCAN": {"bader_charge_without_and_with_the_hole_e": [-0.69, 0.05], "species'_gain_of_bader_electrons_with_the_hole": 0.26, "correction_for_the_hole's_images_already_included_eV": 2.15}}, {"line": "Si 2p3/2", "atom": "Si4", "which_is": "surface Si bonded to O and 2 C, and to F of the species", "atoms_like_it_with_itself": 1, "bond_lengths_ang": {"O": [1.65], "C": [1.85, 1.85], "species F": [1.6]}, "height_over_the_clean_face's_outermost_heavy_atom_ang": -1.5, "binding_energy_eV": {"r²SCAN": 106.91, "HSE06": 106.94, "PBEsol": 106.76}, "shifts": [{"from": "the substrate's own line", "eV": {"r²SCAN": -0.94, "HSE06": -0.92, "PBEsol": -0.82}, "initial-state_part_in_r²SCAN_eV": -0.92, "final-state_part_in_r²SCAN_eV": -0.02}], "in_r²SCAN": {"bader_charge_without_and_with_the_hole_e": [3.02, 2.54], "correction_for_the_hole's_images_already_included_eV": 2.15}}, {"line": "C 1s", "atom": "C5", "which_is": "surface C bonded to 3 H, and to F of the species", "atoms_like_it_with_itself": 1, "bond_lengths_ang": {"H": [1.09, 1.09, 1.09], "species F": [1.41]}, "height_over_the_clean_face's_outermost_heavy_atom_ang": -0.9, "binding_energy_eV": {"r²SCAN": 292.08, "HSE06": 292.11, "PBEsol": 291.96}, "in_r²SCAN": {"bader_charge_without_and_with_the_hole_e": [0.5, -0.47], "correction_for_the_hole's_images_already_included_eV": 2.19}}], "agreement_of_the_functionals": {"shifts_whose_sign_they_agree_on": 3, "shifts_whose_sign_they_disagree_on": 0, "other_shifts_within_0.1_eV_of_zero_in_one_or_more": 1, "their_mean_span": "0.20 eV, or 14% of the shifts' mean size"}, "clean_face's_top_atoms'_binding_energies_in_r²SCAN_eV": ["C bonded to 3 H and Si, 0.0 Å deep: 289.00", "Si bonded to O and 3 C, 1.4 Å deep: 105.70", "Si bonded to 4 O, 4.9 Å deep: 107.86", "C bonded to 3 H and Si, 0.8 Å deep: 288.84", "C bonded to 3 H and Si, 1.9 Å deep: 288.60", "Si bonded to 4 O, 4.3 Å deep: 107.73"], "structure": {"about": "In Å, with z along the outward normal. The atoms with lines are numbered, and the rest of the species and the slab's nearest atoms follow.", "cell_ang": [[12.857, 0.0, 0.0], [-2.052, 12.692, 0.0], [0.0, 0.0, 23.0]], "atoms": ["F1 0.00 0.00 0.00", "Xe2 -6.63 -0.65 -0.95", "F3 -2.16 -3.31 -1.74", "Si4 0.69 0.57 -1.33", "C5 -2.33 -2.33 -0.75", "H -1.85 -2.69 0.16", "H -1.86 -1.41 -1.10", "H -3.40 -2.19 -0.61", "O 0.01 -0.33 -2.54", "H -0.74 -3.84 -2.74", "C 2.52 0.32 -1.21", "C 0.21 2.35 -1.51", "H 3.06 1.11 -1.74", "H 2.85 0.32 -0.17", "H 0.17 2.84 -0.53", "H 2.82 -0.63 -1.65", "H 0.93 2.89 -2.12", "H -0.77 2.45 -1.98", "H -2.97 -5.62 -1.18", "H -2.15 1.38 -0.19", "H 1.62 -2.13 -0.10", "O -0.01 -4.35 -3.12", "Si 0.14 -0.01 -4.12", "H 0.52 -3.47 -0.44", "H -6.27 2.31 -0.86", "O -2.94 -3.07 -4.62", "O 1.48 0.89 -4.20", "H 1.03 -2.42 -1.75", "H -5.13 -3.82 -2.20"]}, "run_times": ["the ground state of a slab in VASP, in PBEsol and then r²SCAN and then HSE06, with its answer to a field (163 atoms): 1,496 s on 16 vCPUs (AMD EPYC).", "a core hole of a slab in VASP, in PBEsol and then r²SCAN and then HSE06, 5 runs (163 atoms): 722 to 1,471 s each on 16 vCPUs (AMD EPYC, Intel Xeon)."]}